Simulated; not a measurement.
{"formula": "SrAl4O7", "space_group": "C2/c", "property": "vacancy", "of": {"defect": "O vacancy", "site": ["O", "8f", 0.1249, 0.259, 0.6704], "charge": 0}, "method": {"name": "r²SCAN supercell, relaxed in a fixed cell", "program": "dft", "known_error": "In 25 pure metals the vacancy's energy was 0.3 eV from the measured one on average and up to 1.1 eV off, and O's in twelve oxides 0.8 eV and up to 1.9; no alloy or metallic compound was checked, and of magnetic compounds only two oxides, whose O vacancies were 0.3 and 0.9 eV too high."}, "notes": ["It is in a supercell of 96 atoms that repeats every 10.6 Å.", "In the compound the chemical potential of O is at most its element's, and wherever it is lower, the vacancy costs less by as much.", "Only the neutral defect was calculated, though in a crystal with a gap a charged one may cost less.", "An element's sites are numbered in the order in which the structure lists them.", "The remaining notes are on the crystal's structure and ground state.", "The gap in r²SCAN is typically 20 to 30% too narrow, by our tests."], "structure": {"cell": {"a": 13.059, "b": 9.03, "c": 5.549, "beta": 106.18}, "sites": [["Sr", "4e", 0, 0.1894, 0.25], ["Al", "8f", 0.1215, 0.4402, 0.7654], ["Al", "8f", 0.1685, 0.0867, 0.7942], ["O", "4e", 0, 0.475, 0.25], ["O", "8f", 0.119, 0.0377, 0.045], ["O", "8f", 0.1249, 0.259, 0.6704], ["O", "8f", 0.1903, 0.445, 0.0971]], "relaxed_in": "r²SCAN", "starting_structure": "a measured one from the Crystallography Open Database"}, "values": {"formation_energy_with_its_atom_put_in_its_element_eV": 6.41, "the_same_with_no_atom_moved_eV": 6.82, "element_as": "O₂ molecules", "change_of_net_moment_muB": 0.0}, "ground_state": {"method": "r²SCAN", "program": "dft", "energy_above_hull_meV_per_atom": 13, "magnetic_order": "none"}, "notes_on_the_results": {"notes": ["Of the sites that DFT relaxed, the cheapest is O3.", "Relaxing moves the nearest atoms: 2 Al by 0.18 Å inwards on average. The only distance that shortens by 0.4 Å or more, to under 3.6 Å, is Al–Al, from 3.25 to 2.82 Å.", "The crystal's gap in r²SCAN is 4.47 eV, and the vacancy leaves 2.0 electrons in it, about 1.1 eV above the valence band.", "A learned potential (PET-OMat) gave DFT its first guesses, and found no other low minimum by pushing the atoms around this vacancy. Also relaxed: O1, 0.05 eV higher (its largest move is Al's 0.18 Å and its highest filled level lies about 1.4 eV above the valence band); O2, 0.27 eV higher (its largest move is Al's 0.18 Å and its highest filled level lies about 1.3 eV above the valence band); O4, 0.64 eV higher (its largest move is Al's 0.12 Å and its highest filled level lies about 0.8 eV above the valence band)."]}, "run_times": {"this_property": ["The learned potential PET-OMat, relaxations of a supercell with a vacancy (95 atoms, 4 defect positions): 78 s on 16 vCPUs (Intel Xeon).", "r²SCAN relaxation in a fixed cell, 5 runs (5 k-points): from 22 s (96 atoms, 5 steps) to 29 s (95 atoms, 5 steps) on 16 vCPUs (AMD EPYC), summing to 2.2 min.", "r²SCAN single point, 14 runs (95 atoms): from 15 s (5 k-points) to 38 s (18 k-points) on 16 vCPUs (AMD EPYC), summing to 6.4 min.", "r²SCAN single point, 2 runs (24 atoms): 7 s (20 k-points) and 12 s (72 k-points) on 4 vCPUs (AMD EPYC).", "Together these used 2.6 vCPU-hours.", "Its runs, timed or not, include those on the perfect crystal, but not any shared ones behind its element's energy."]}}